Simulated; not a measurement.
{"formula": "GaF3", "space_group": "R-3c", "property": "point defect", "of": {"defect": "interstitial Ga"}, "method": {"name": "HSE06 supercell at one k-point, with the atoms held where r²SCAN left them after a search in PBEsol, and corrected for its size", "program": "VASP 6.6.1, with our DFT code for the band gap and the permittivities, and pydefect 0.10.1 for the correction"}, "notes": ["Charges from +3 to +1 were calculated, in a supercell of 64 atoms whose images lie 9.9 Å apart. There, at one mean-value k-point, away from Γ, VASP relaxed nine defect structures with PBEsol, and then, with r²SCAN, the best at each charge that the defect held. A relaxation stops, often at its first step in the second functional, once it is predicted to gain under 4 meV more in the first or 8 meV in the second, and that gain is counted. One that runs out of steps may have up to 50 meV left. The size correction (after Kumagai and Oba) uses a static permittivity of 5.8 to 6.6 by axis.", "Only the nearest neighbours are listed, so longer bonds may be left out.", "The remaining notes are on the crystal's structure and ground state.", "The gap of a halide in r²SCAN is typically 25 to 35% too narrow, by our tests."], "caution": "Some of these results are doubtful; see the notes after them.", "structure": {"cell": {"a": 4.936, "c": 13.1}, "sites": [["Ga", "6b", 0, 0, 0], ["F", "18e", 0.3805, 0, 0.25]], "relaxed_in": "r²SCAN", "starting_structure": "a measured one from the Crystallography Open Database"}, "values": {"host_band_gap_eV": 7.75, "stable_charges": null, "transition_levels": [{"charges": "+3/+1", "above_valence_band_eV": 5.47, "below_conduction_band_eV": 2.27}, {"charges": "+1/0", "above_valence_band_eV": null, "below_conduction_band_eV": null}]}, "ground_state": {"method": "r²SCAN", "program": "our DFT code", "energy_above_hull_meV_per_atom": 0, "magnetic_order": "none"}, "notes_on_the_results": {"notes": ["VASP then ran HSE06 on three of the defect's structures and on the perfect cell, with the atoms held. Those are the states that were stable in r²SCAN or might become so, and the hybrid hasn't tested any other charge. The valence-band top is the perfect cell's highest level, moved by r²SCAN's step from its k-point to the true top, and the gap of 7.7 eV is HSE06's by our DFT code.", "The study in r²SCAN has these doubts. No charge more negative than +1 was calculated. The defect may rearrange again to take more carriers, so which of those are stable isn't known. The hybrid ran only on its structures, so a level beside a charge of 0 isn't settled here either.", "As the Fermi level rises through the gap, the defect's charge seems to go from +3 to +1, then 0. (+3/+1) lies 5.47 eV above the valence-band top and 2.27 eV below the conduction-band bottom. It takes more than one electron at once (negative U), and there the charge +2 lies 0.72 eV higher. (+1/0) isn't settled: at a charge of 0, its electron might trap itself in so polar a crystal, and no distortion that would trap it was calculated. It isn't known whether the defect can turn negative.", "Counting from the valence-band top, the study from r²SCAN's energies, in the same gap, has (+3/+1) at 5.40 eV; (+1/0) not settled. Not all of that study's levels are settled.", "At a charge of +3, it has 6 F at 1.84 to 2.01 Å, and one Ga atom has moved 2.1 Å away from it. At a charge of +1, it has 9 F at 2.21 to 2.64 Å.", "HSE06 often makes so wide a gap too narrow, by a few tenths of an eV or, in the widest, by over 2 eV, so levels may lie further from one edge or both than is given, and one just inside the true gap may be missed."], "on_the_method": {"known_error": "This sort of defect wasn't checked systematically, but donors' levels deeper than 0.1 eV were 0.3 eV from measured ones on average, and anion vacancies' 0.5 eV."}}, "run_times": {"this_property": ["Our DFT code, r²SCAN single point (8 atoms, 100 k-points): 3 s on 4 vCPUs (AMD EPYC 9R45).", "Our DFT code, HSE06 single point with band energies (8 atoms, 4×4×4 k-mesh, bands at 2 k-points): 14 s on 16 vCPUs (Intel Xeon).", "Our DFT code, r²SCAN single point with band energies (8 atoms, 6×6×6 k-mesh, bands at 4 k-points): 5 s on 4 vCPUs (Intel Xeon).", "Our DFT code, r²SCAN DFPT Γ-point phonons, permittivity and Born charges with their ground state (8 atoms, 100 k-points, further k-points of its own for the field's response): 25 s on 4 vCPUs (AMD EPYC).", "pydefect, finite-size charge corrections, 15 runs: 2 to 3 s each on 4 vCPUs, summing to 32 s.", "Its runs, timed or not, include those on the perfect crystal, and the semilocal search for the defect's structures."]}}